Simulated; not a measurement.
{"formula": "La4SnP2", "space_group": "Cmcm", "property": "Bader charges", "method": {"name": "r²SCAN+rVV10, with Bader's analysis of the density", "program": "our DFT code", "known_error": "In our tests on over 100 crystals, our DFT code's and VASP's mean charges of an element differed by 0.01 e in the median, and by about 0.3 e at most, in perchlorates, where our DFT code's match a calculation with all the electrons."}, "notes": ["Sites are numbered by element in the order of the structure's list, and are given only where an element's atoms differ by 0.05 e or more.", "A Bader charge is not an oxidation state: in a salt it's usually smaller, and in an alloy it also counts how the atoms share the space.", "Our own script averages the atoms' charges, and gives any maximum of the density on a bond between two like atoms of a non-metal or metalloid to those atoms.", "Electrons between the atoms, as in an electride, count as an atom's unless the density has a maximum there.", "The values leave out spin–orbit coupling.", "The remaining notes are on the crystal's structure and ground state.", "r²SCAN+rVV10 can give a metal moments that are too large, or that the real one lacks, and can choose the wrong order."], "caution": "The crystal's structure or ground state is in some doubt; see the notes after the results.", "structure": {"cell": {"a": 4.374, "b": 13.873, "c": 14.489}, "sites": [["La", "4a", 0, 0, 0], ["La", "4c", 0, 0.4386, 0.25], ["La", "8f", 0, 0.2689, 0.618], ["Sn", "4c", 0, 0.1082, 0.25], ["P", "8f", 0, 0.3642, 0.0594]], "relaxed_in": "r²SCAN+rVV10", "starting_structure": "a calculated one from the Alexandria database"}, "values": {"mean_charges_e": {"La": 1.4, "Sn": -1.91, "P": -1.85}, "charges_of_unlike_sites_e": {"La1": 1.58, "La2": 1.27, "La3": 1.38}, "mean_basin_volumes_Å3": {"La": 26.7, "Sn": 47.4, "P": 32.9}}, "ground_state": {"method": "r²SCAN+rVV10", "program": "our DFT code", "energy_above_hull_meV_per_atom": 30, "magnetic_order": "ferromagnetic", "kind_of_order_is_decided_in_this_method": false}, "notes_on_the_results": {"notes": ["The remaining notes are on the crystal's structure and ground state.", "The magnetic order is undecided, since a rougher run with opposed spins, which are slight within the atomic spheres, ended near or below parallel spins and wasn't followed up."]}, "run_times": {"this_property": ["Our DFT code, r²SCAN+rVV10 single point with Bader charges (14 atoms, 216 k-points, spin-polarised): 87 s on 16 vCPUs (Intel Xeon)."]}}